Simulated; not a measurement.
{"formula": "ScV2O4", "space_group": "I4_1/amd", "property": "Bader charges", "method": {"name": "r²SCAN+U (U = 1 eV on V), with Bader's analysis of the density", "program": "our DFT code", "known_error": "In our tests on over 100 crystals, our DFT code's and VASP's mean charges of an element differed by 0.01 e in the median, and by about 0.3 e at most, in perchlorates, where our DFT code's match a calculation with all the electrons."}, "notes": ["A Bader charge is not an oxidation state: in a salt it's usually smaller, and in an alloy it also counts how the atoms share the space.", "Our own script averages the atoms' charges, and gives any maximum of the density on a bond between two like atoms of a non-metal or metalloid to those atoms.", "Electrons between the atoms, as in an electride, count as an atom's unless the density has a maximum there.", "The remaining notes are on the crystal's structure and ground state.", "r²SCAN+U can choose the wrong magnetic order, or give one to a crystal that really has none."], "caution": "The crystal's structure or ground state is in some doubt; see the notes after the results.", "structure": {"origin_choice": 2, "cell": {"a": 5.995, "c": 8.836}, "sites": [["Sc", "4a", 0, 0.75, 0.125], ["V", "8d", 0, 0, 0.5], ["O", "16h", 0, 0.0131, 0.2615]], "relaxed_in": "r²SCAN+U (U = 1 eV on V)", "starting_structure": "a calculated one from the Open Quantum Materials Database"}, "values": {"mean_charges_e": {"Sc": 2.03, "V": 1.76, "O": -1.38}, "mean_basin_volumes_Å3": {"Sc": 9.9, "V": 8.6, "O": 13.1}}, "ground_state": {"method": "r²SCAN+U", "program": "our DFT code", "energy_above_hull_meV_per_atom": 27, "magnetic_order": "antiferromagnetic"}, "notes_on_the_results": {"notes": ["The remaining notes are on the crystal's structure and ground state.", "The crystal comes out as a metal with its U, which suits insulators: a U favours moments, and an order of charges or orbitals that would open a gap can be missed."]}, "run_times": {"this_property": ["Our DFT code, r²SCAN+U single point with Bader charges (14 atoms, 245 k-points, spin-polarised): 16 s on 16 vCPUs (AMD EPYC)."]}}